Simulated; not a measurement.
{"material": "amorphous Ti₁O₁.₇₁N₀.₁₉ on GaN", "family": "amorphous insulators on GaN and silicon carbide", "design": {"channel": "GaN", "host": "Ti", "guest": null, "share": 0.3, "nitrogen": 0.1}, "what": "one periodic stack of amorphous Ti₁O₁.₇₁N₀.₁₉ and GaN(0001), with two interfaces", "formula": "Ga120Ti38H18N128O73", "method": "Quenched from the melt with the learned potential PET-MAD, and partly relaxed in r²SCAN with the channel's inner planes held. The barriers use this stack's line-up, HSE06 edges for the channel, and dielectric-dependent PBE0 edges for the vibrating glass. The channel is two mirrored halves, whose backs are capped with hydrogen and face each other across a gap.", "check_against_measurements": {"summary": "Barriers for holes were compared with 18 photoemission values from three groups, mostly of simple oxides on GaN. A change of insulator within one group's values was 0.63 eV off, against 1.03 eV for predicting no change, but among the metal oxides alone it was hardly better than predicting no change. Barriers for electrons failed the same check (1.6 eV off, no better than no change), and oxynitrides, the interface's own dipole and the other properties are unchecked.", "properties": {"barrier for holes": {"bar": "missed, with an error in a change of 0.63 eV, where 0.5 was allowed and predicting no change gives 1.03", "least_change_taken_as_resolved": "0.65 eV"}}, "failed": {"barrier for electrons": "an error in a change of 1.63 eV, against a bar of 0.50 and 1.60 for predicting no change"}}, "known_limit": "Against 12 measured cases on GaN and SiC, ten of this method's conduction edges were within about 0.8 eV, as often high as low. MgO's was about 3 eV too low, and that of an oxide of Al and Ti 1.5 eV too high. So a change in the barrier for electrons between insulators was no better than predicting none.", "caveats": ["By our own rule, a cell is partly crystallised if its cations' strongest Bragg peak is over half a perfect crystal's. Glassy ones have 0.15 to 0.4 of it, and some lie between.", "The hybrid's gaps of these glasses can miss those of real films by about 2 eV either way. Silica's is 9.9 eV against a measured 8.9 (Afanas'ev and Stesmans, 2000), and MgO's barriers on GaN are 2.3 eV for holes and 0.1 for electrons, against a measured 1.2 and 2.8 (Supardan and colleagues, 2019)."], "against_photoemission": "This very pair wasn't compared. In the check's TiO₂ on GaN, the insulator's conduction edge over the channel's valence edge is 0.53 eV above one group's measured value, and the barrier for holes is 0.34 eV above one group's measured value. Nitrogen moves the valence edge, and this design may miss by another amount.", "quench_ps": 13.8, "partly_crystallised": false, "strongest_bragg_peak_of_the_cations": 0.233, "barriers_ev": {"electrons": 0.344, "holes": 0.414}, "r2scan_gap_at_one_k_point_ev": 2.179, "largest_force_left_ev_angstrom": 0.463, "structure_from_learned_potential": {"lattice_angstrom": [[9.567, 5.524, 0.0], [-9.567, 5.524, 0.0], [0.0, 0.0, 46.011]], "sites_fractional": [["Ga", 0.9934, 0.4996, 0.6089], ["Ga", 0.1545, 0.8316, 0.6115], ["Ga", 0.996, 0.009, 0.6107], ["Ga", 0.1619, 0.3369, 0.6066], ["Ga", 0.3294, 0.6694, 0.6089], ["Ga", 0.3253, 0.1733, 0.6098], ["Ga", 0.4969, 0.5067, 0.6089], ["Ga", 0.6645, 0.8393, 0.6102], ["Ga", 0.4936, 0.0004, 0.6103], ["Ga", 0.6569, 0.3355, 0.6091], ["Ga", 0.8266, 0.6699, 0.61], ["Ga", 0.824, 0.1707, 0.6089], ["N", 0.1613, 0.6683, 0.5963], ["N", 0.3248, 0.0014, 0.5984], ["N", 0.1615, 0.169, 0.5943], ["N", 0.3315, 0.5055, 0.595], ["N", 0.4972, 0.8372, 0.5957], ["N", 0.4929, 0.3376, 0.5952], ["N", 0.6629, 0.6727, 0.5955], ["N", 0.8278, 0.0044, 0.5955], ["N", 0.6556, 0.1687, 0.595], ["N", 0.8261, 0.5019, 0.5962], ["N", 0.9928, 0.8388, 0.5964], ["N", 0.9922, 0.3338, 0.5948], ["Ga", 0.1661, 0.6671, 0.5536], ["Ga", 0.3321, 0.0001, 0.5544], ["Ga", 0.1658, 0.1662, 0.5528], ["Ga", 0.3338, 0.5011, 0.5529], ["Ga", 0.5005, 0.8342, 0.5534], ["Ga", 0.499, 0.3337, 0.5531], ["Ga", 0.6666, 0.6679, 0.5534], ["Ga", 0.8329, 0.0004, 0.5535], ["Ga", 0.6651, 0.1667, 0.5531], ["Ga", 0.8321, 0.5002, 0.5535], ["Ga", 0.9991, 0.8345, 0.554], ["Ga", 0.9985, 0.333, 0.5528], ["N", 0.0, 0.5, 0.5394], ["N", 0.1667, 0.8333, 0.5394], ["N", 0.0, 0.0, 0.5394], ["N", 0.1667, 0.3333, 0.5394], ["N", 0.3333, 0.6667, 0.5394], ["N", 0.3333, 0.1667, 0.5394], ["N", 0.5, 0.5, 0.5394], ["N", 0.6667, 0.8333, 0.5394], ["N", 0.5, 0.0, 0.5394], ["N", 0.6667, 0.3333, 0.5394], ["N", 0.8333, 0.6667, 0.5394], ["N", 0.8333, 0.1667, 0.5394], ["Ga", 0.0, 0.5, 0.4969], ["Ga", 0.1667, 0.8333, 0.4969], ["Ga", 0.0, 0.0, 0.4969], ["Ga", 0.1667, 0.3333, 0.4969], ["Ga", 0.3333, 0.6667, 0.4969], ["Ga", 0.3333, 0.1667, 0.4969], ["Ga", 0.5, 0.5, 0.4969], ["Ga", 0.6667, 0.8333, 0.4969], ["Ga", 0.5, 0.0, 0.4969], ["Ga", 0.6667, 0.3333, 0.4969], ["Ga", 0.8333, 0.6667, 0.4969], ["Ga", 0.8333, 0.1667, 0.4969], ["N", 0.1667, 0.6667, 0.483], ["N", 0.3333, 1.0, 0.483], ["N", 0.1667, 0.1667, 0.483], ["N", 0.3333, 0.5, 0.483], ["N", 0.5, 0.8333, 0.483], ["N", 0.5, 0.3333, 0.483], ["N", 0.6667, 0.6667, 0.483], ["N", 0.8333, 1.0, 0.483], ["N", 0.6667, 0.1667, 0.483], ["N", 0.8333, 0.5, 0.483], ["N", 0.0, 0.8333, 0.483], ["N", 1.0, 0.3333, 0.483], ["Ga", 0.1667, 0.6667, 0.4405], ["Ga", 0.3333, 1.0, 0.4405], ["Ga", 0.1667, 0.1667, 0.4405], ["Ga", 0.3333, 0.5, 0.4405], ["Ga", 0.5, 0.8333, 0.4405], ["Ga", 0.5, 0.3333, 0.4405], ["Ga", 0.6667, 0.6667, 0.4405], ["Ga", 0.8333, 1.0, 0.4405], ["Ga", 0.6667, 0.1667, 0.4405], ["Ga", 0.8333, 0.5, 0.4405], ["Ga", 0.0, 0.8333, 0.4405], ["Ga", 1.0, 0.3333, 0.4405], ["N", 0.0, 0.5, 0.4266], ["N", 0.1667, 0.8333, 0.4266], ["N", 0.0, 0.0, 0.4266], ["N", 0.1667, 0.3333, 0.4266], ["N", 0.3333, 0.6667, 0.4266], ["N", 0.3333, 0.1667, 0.4266], ["N", 0.5, 0.5, 0.4266], ["N", 0.6667, 0.8333, 0.4266], ["N", 0.5, 0.0, 0.4266], ["N", 0.6667, 0.3333, 0.4266], ["N", 0.8333, 0.6667, 0.4266], ["N", 0.8333, 0.1667, 0.4266], ["Ga", 0.0, 0.5, 0.384], ["Ga", 0.1667, 0.8333, 0.384], ["Ga", 0.0, 0.0, 0.384], ["Ga", 0.1667, 0.3333, 0.384], ["Ga", 0.3333, 0.6667, 0.384], ["Ga", 0.3333, 0.1667, 0.384], ["Ga", 0.5, 0.5, 0.384], ["Ga", 0.6667, 0.8333, 0.384], ["Ga", 0.5, 0.0, 0.384], ["Ga", 0.6667, 0.3333, 0.384], ["Ga", 0.8333, 0.6667, 0.384], ["Ga", 0.8333, 0.1667, 0.384], ["N", 0.1667, 0.6667, 0.3701], ["N", 0.3333, 1.0, 0.3701], ["N", 0.1667, 0.1667, 0.3701], ["N", 0.3333, 0.5, 0.3701], ["N", 0.5, 0.8333, 0.3701], ["N", 0.5, 0.3333, 0.3701], ["N", 0.6667, 0.6667, 0.3701], ["N", 0.8333, 1.0, 0.3701], ["N", 0.6667, 0.1667, 0.3701], ["N", 0.8333, 0.5, 0.3701], ["N", 0.0, 0.8333, 0.3701], ["N", 1.0, 0.3333, 0.3701], ["H", 0.3333, 1.0, 0.3479], ["H", 0.1667, 0.1667, 0.3479], ["H", 0.3333, 0.5, 0.3479], ["H", 0.5, 0.8333, 0.3479], ["H", 0.6667, 0.6667, 0.3479], ["H", 0.6667, 0.1667, 0.3479], ["H", 0.8333, 0.5, 0.3479], ["H", 0.0, 0.8333, 0.3479], ["H", 1.0, 0.3333, 0.3479], ["Ga", 0.9995, 0.4971, 0.9996], ["Ga", 0.1675, 0.8331, 0.0072], ["Ga", 0.0005, 0.0033, 0.9998], ["Ga", 0.1669, 0.3312, 0.9995], ["Ga", 0.3388, 0.6688, 0.9984], ["Ga", 0.3347, 0.1673, 0.9994], ["Ga", 0.5078, 0.5013, 0.9987], ["Ga", 0.6677, 0.8338, 0.0006], ["Ga", 0.5021, 0.0001, 0.0006], ["Ga", 0.6689, 0.3341, 0.0013], ["Ga", 0.8337, 0.6674, 0.0012], ["Ga", 0.8361, 0.1671, 0.9992], ["N", 0.1684, 0.6651, 0.0131], ["N", 0.3347, 0.9998, 0.0145], ["N", 0.1689, 0.1652, 0.0139], ["N", 0.3369, 0.5001, 0.0116], ["N", 0.5017, 0.8342, 0.0142], ["N", 0.5007, 0.3327, 0.0142], ["N", 0.6677, 0.6679, 0.0149], ["N", 0.834, 0.0013, 0.0143], ["N", 0.6687, 0.1666, 0.0139], ["N", 0.8354, 0.5014, 0.0142], ["N", 0.002, 0.8363, 0.0144], ["N", 0.0028, 0.3338, 0.0143], ["Ga", 0.167, 0.6644, 0.0568], ["Ga", 0.3353, 0.0019, 0.0573], ["Ga", 0.167, 0.1665, 0.0562], ["Ga", 0.3342, 0.4997, 0.0553], ["Ga", 0.5005, 0.8333, 0.0564], ["Ga", 0.5001, 0.3337, 0.0563], ["Ga", 0.6661, 0.6666, 0.0567], ["Ga", 0.8332, 0.0004, 0.0564], ["Ga", 0.6677, 0.1668, 0.0563], ["Ga", 0.8337, 0.5001, 0.0565], ["Ga", 0.9987, 0.8341, 0.0573], ["Ga", 0.0003, 0.3328, 0.0563], ["N", 0.0, 0.5, 0.0704], ["N", 0.1667, 0.8333, 0.0704], ["N", 0.0, 0.0, 0.0704], ["N", 0.1667, 0.3333, 0.0704], ["N", 0.3333, 0.6667, 0.0704], ["N", 0.3333, 0.1667, 0.0704], ["N", 0.5, 0.5, 0.0704], ["N", 0.6667, 0.8333, 0.0704], ["N", 0.5, 0.0, 0.0704], ["N", 0.6667, 0.3333, 0.0704], ["N", 0.8333, 0.6667, 0.0704], ["N", 0.8333, 0.1667, 0.0704], ["Ga", 0.0, 0.5, 0.1129], ["Ga", 0.1667, 0.8333, 0.1129], ["Ga", 0.0, 0.0, 0.1129], ["Ga", 0.1667, 0.3333, 0.1129], ["Ga", 0.3333, 0.6667, 0.1129], ["Ga", 0.3333, 0.1667, 0.1129], ["Ga", 0.5, 0.5, 0.1129], ["Ga", 0.6667, 0.8333, 0.1129], ["Ga", 0.5, 0.0, 0.1129], ["Ga", 0.6667, 0.3333, 0.1129], ["Ga", 0.8333, 0.6667, 0.1129], ["Ga", 0.8333, 0.1667, 0.1129], ["N", 0.1667, 0.6667, 0.1268], ["N", 0.3333, 1.0, 0.1268], ["N", 0.1667, 0.1667, 0.1268], ["N", 0.3333, 0.5, 0.1268], ["N", 0.5, 0.8333, 0.1268], ["N", 0.5, 0.3333, 0.1268], ["N", 0.6667, 0.6667, 0.1268], ["N", 0.8333, 1.0, 0.1268], ["N", 0.6667, 0.1667, 0.1268], ["N", 0.8333, 0.5, 0.1268], ["N", 0.0, 0.8333, 0.1268], ["N", 1.0, 0.3333, 0.1268], ["Ga", 0.1667, 0.6667, 0.1693], ["Ga", 0.3333, 1.0, 0.1693], ["Ga", 0.1667, 0.1667, 0.1693], ["Ga", 0.3333, 0.5, 0.1693], ["Ga", 0.5, 0.8333, 0.1693], ["Ga", 0.5, 0.3333, 0.1693], ["Ga", 0.6667, 0.6667, 0.1693], ["Ga", 0.8333, 1.0, 0.1693], ["Ga", 0.6667, 0.1667, 0.1693], ["Ga", 0.8333, 0.5, 0.1693], ["Ga", 0.0, 0.8333, 0.1693], ["Ga", 1.0, 0.3333, 0.1693], ["N", 0.0, 0.5, 0.1833], ["N", 0.1667, 0.8333, 0.1833], ["N", 0.0, 0.0, 0.1833], ["N", 0.1667, 0.3333, 0.1833], ["N", 0.3333, 0.6667, 0.1833], ["N", 0.3333, 0.1667, 0.1833], ["N", 0.5, 0.5, 0.1833], ["N", 0.6667, 0.8333, 0.1833], ["N", 0.5, 0.0, 0.1833], ["N", 0.6667, 0.3333, 0.1833], ["N", 0.8333, 0.6667, 0.1833], ["N", 0.8333, 0.1667, 0.1833], ["Ga", 0.0, 0.5, 0.2258], ["Ga", 0.1667, 0.8333, 0.2258], ["Ga", 0.0, 0.0, 0.2258], ["Ga", 0.1667, 0.3333, 0.2258], ["Ga", 0.3333, 0.6667, 0.2258], ["Ga", 0.3333, 0.1667, 0.2258], ["Ga", 0.5, 0.5, 0.2258], ["Ga", 0.6667, 0.8333, 0.2258], ["Ga", 0.5, 0.0, 0.2258], ["Ga", 0.6667, 0.3333, 0.2258], ["Ga", 0.8333, 0.6667, 0.2258], ["Ga", 0.8333, 0.1667, 0.2258], ["N", 0.1667, 0.6667, 0.2397], ["N", 0.3333, 1.0, 0.2397], ["N", 0.1667, 0.1667, 0.2397], ["N", 0.3333, 0.5, 0.2397], ["N", 0.5, 0.8333, 0.2397], ["N", 0.5, 0.3333, 0.2397], ["N", 0.6667, 0.6667, 0.2397], ["N", 0.8333, 1.0, 0.2397], ["N", 0.6667, 0.1667, 0.2397], ["N", 0.8333, 0.5, 0.2397], ["N", 0.0, 0.8333, 0.2397], ["N", 1.0, 0.3333, 0.2397], ["H", 0.3333, 1.0, 0.2619], ["H", 0.1667, 0.1667, 0.2619], ["H", 0.3333, 0.5, 0.2619], ["H", 0.5, 0.8333, 0.2619], ["H", 0.6667, 0.6667, 0.2619], ["H", 0.6667, 0.1667, 0.2619], ["H", 0.8333, 0.5, 0.2619], ["H", 0.0, 0.8333, 0.2619], ["H", 1.0, 0.3333, 0.2619], ["O", 0.1707, 0.3614, 0.6456], ["O", 0.1629, 0.467, 0.6958], ["O", 0.0779, 0.4712, 0.8018], ["Ti", 0.4107, 0.1499, 0.7745], ["O", 0.3732, 0.2729, 0.7502], ["Ti", 0.1808, 0.2105, 0.8676], ["O", 0.989, 0.4796, 0.9602], ["O", 0.8458, 0.3808, 0.7584], ["Ti", 0.4293, 0.8481, 0.9354], ["O", 0.1219, 0.7461, 0.7612], ["O", 0.5194, 0.2725, 0.8048], ["O", 0.7636, 0.6637, 0.9117], ["Ti", 0.8198, 0.8261, 0.9431], ["O", 0.8315, 0.9674, 0.7044], ["Ti", 0.1363, 0.2307, 0.6715], ["O", 0.2719, 0.8253, 0.917], ["Ti", 0.7742, 0.9796, 0.766], ["O", 0.8809, 0.9277, 0.9075], ["Ti", 0.2266, 0.4334, 0.7279], ["O", 0.052, 0.8084, 0.8805], ["Ti", 0.4695, 0.3414, 0.67], ["O", 0.115, 0.0845, 0.7072], ["N", 0.9802, 0.8457, 0.8057], ["O", 0.5231, 0.5184, 0.6493], ["O", 0.8065, 0.6625, 0.6502], ["O", 0.6787, 0.8302, 0.9605], ["O", 0.3535, 0.7989, 0.7064], ["Ti", 0.9497, 0.9188, 0.7184], ["O", 0.3656, 0.9608, 0.8632], ["O", 0.852, 0.179, 0.9593], ["N", 0.5862, 0.1275, 0.9078], ["O", 0.6464, 0.4775, 0.7597], ["O", 0.4929, 0.9886, 0.6516], ["O", 0.5235, 0.8602, 0.8429], ["Ti", 0.1568, 0.8789, 0.7905], ["Ti", 0.5106, 0.1874, 0.9404], ["Ti", 0.6794, 0.4927, 0.9354], ["O", 0.7779, 0.7312, 0.8518], ["O", 0.597, 0.19, 0.8517], ["O", 0.5791, 0.1969, 0.7564], ["Ti", 0.6396, 0.1679, 0.6696], ["O", 0.9742, 0.9937, 0.9597], ["Ti", 0.0284, 0.0377, 0.8072], ["O", 0.3631, 0.7032, 0.9594], ["O", 0.9189, 0.9406, 0.7572], ["O", 0.5921, 0.4989, 0.6984], ["Ti", 0.4678, 0.8227, 0.6729], ["Ti", 0.9782, 0.4142, 0.6826], ["O", 0.149, 0.2894, 0.9607], ["Ti", 0.7941, 0.707, 0.814], ["O", 0.4037, 0.7841, 0.7743], ["Ti", 0.4229, 0.1248, 0.8375], ["O", 0.9748, 0.226, 0.687], ["N", 0.4216, 0.5531, 0.7421], ["Ti", 0.5193, 0.7932, 0.8087], ["Ti", 0.6516, 0.2931, 0.8889], ["O", 0.31, 0.3309, 0.7006], ["N", 0.0155, 0.5903, 0.7007], ["Ti", 0.883, 0.3384, 0.9367], ["Ti", 0.844, 0.0478, 0.6683], ["O", 0.3563, 0.6986, 0.6486], ["Ti", 0.2963, 0.143, 0.7187], ["Ti", 0.2128, 0.8027, 0.8797], ["O", 0.0836, 0.8404, 0.7071], ["Ti", 0.7122, 0.2085, 0.7301], ["O", 0.6434, 0.9861, 0.7952], ["Ti", 0.7632, 0.1174, 0.8222], ["N", 0.775, 0.1603, 0.6489], ["O", 0.539, 0.7257, 0.6957], ["O", 0.3373, 0.2038, 0.8555], ["O", 0.6652, 0.757, 0.8008], ["O", 0.7829, 0.3226, 0.6976], ["O", 0.4539, 0.1985, 0.6963], ["O", 0.7925, 0.2814, 0.8077], ["O", 0.1842, 0.3703, 0.8539], ["O", 0.4951, 0.004, 0.9603], ["O", 0.1008, 0.7929, 0.6498], ["Ti", 0.0301, 0.1747, 0.935], ["O", 0.3356, 0.6204, 0.8154], ["O", 0.3135, 0.2206, 0.6489], ["O", 0.8195, 0.1455, 0.7481], ["O", 0.3575, 0.0088, 0.8033], ["O", 0.6022, 0.3034, 0.6491], ["O", 0.1803, 0.6315, 0.8661], ["O", 0.5638, 0.5032, 0.9608], ["O", 0.7516, 0.0796, 0.8615], ["O", 0.9677, 0.4799, 0.6484], ["O", 0.6762, 0.3278, 0.9604], ["O", 0.6275, 0.8512, 0.7462], ["Ti", 0.8798, 0.7933, 0.8848], ["O", 0.5329, 0.8606, 0.9029], ["Ti", 0.7071, 0.3846, 0.7855], ["Ti", 0.6627, 0.6708, 0.6761], ["N", 0.9133, 0.1274, 0.7997], ["O", 0.2892, 0.0164, 0.7459], ["O", 0.1808, 0.7551, 0.8123], ["O", 0.1943, 0.0894, 0.7922], ["O", 0.1453, 0.1753, 0.9052], ["Ti", 0.1838, 0.5181, 0.8381], ["Ti", 0.4473, 0.7313, 0.7354], ["Ti", 0.9491, 0.3081, 0.7776], ["O", 0.8457, 0.6879, 0.9618], ["O", 0.9872, 0.2942, 0.9143], ["O", 0.0931, 0.3265, 0.7541], ["O", 0.6204, 0.064, 0.7038], ["N", 0.5455, 0.3393, 0.9131], ["N", 0.9986, 0.0611, 0.6502], ["Ti", 0.51, 0.4513, 0.7353], ["O", 0.2177, 0.6014, 0.7433], ["O", 0.0471, 0.0674, 0.8467], ["Ti", 0.2149, 0.6557, 0.7837], ["O", 0.6734, 0.8482, 0.6517], ["Ti", 0.9694, 0.7057, 0.6769], ["Ti", 0.571, 0.9948, 0.8758], ["Ti", 0.16, 0.7304, 0.7208], ["O", 0.7807, 0.5346, 0.8091], ["O", 0.3582, 0.1557, 0.9605], ["O", 0.8104, 0.4198, 0.9094], ["O", 0.8277, 0.7393, 0.6994]]}, "structure_after_r2scan": {"lattice_angstrom": [[9.567, 5.524, 0.0], [-9.567, 5.524, 0.0], [0.0, 0.0, 46.011]], "sites_fractional": [["Ga", 0.9933, 0.4993, 0.6098], ["Ga", 0.1582, 0.8296, 0.611], ["Ga", 0.9999, 0.0074, 0.6104], ["Ga", 0.159, 0.3349, 0.6098], ["Ga", 0.3327, 0.6688, 0.6095], ["Ga", 0.3265, 0.1736, 0.6105], ["Ga", 0.4997, 0.5025, 0.6104], ["Ga", 0.6652, 0.8383, 0.6092], ["Ga", 0.4972, 0.9994, 0.6111], ["Ga", 0.6595, 0.3324, 0.6096], ["Ga", 0.8285, 0.6693, 0.61], ["Ga", 0.8286, 0.1694, 0.6086], ["N", 0.1638, 0.6657, 0.5964], ["N", 0.3279, 0.0017, 0.599], ["N", 0.1637, 0.1718, 0.595], ["N", 0.3312, 0.5005, 0.597], ["N", 0.4977, 0.8361, 0.5953], ["N", 0.4955, 0.3347, 0.5955], ["N", 0.6634, 0.6703, 0.596], ["N", 0.8313, 0.0029, 0.5952], ["N", 0.6591, 0.1666, 0.5953], ["N", 0.8269, 0.501, 0.5963], ["N", 0.9961, 0.8369, 0.5965], ["N", 0.9949, 0.336, 0.595], ["Ga", 0.1663, 0.6664, 0.5537], ["Ga", 0.3328, 0.0004, 0.5547], ["Ga", 0.1662, 0.1673, 0.5532], ["Ga", 0.3333, 0.4998, 0.554], ["Ga", 0.5002, 0.8341, 0.5533], ["Ga", 0.4994, 0.3335, 0.5535], ["Ga", 0.6663, 0.6672, 0.5536], ["Ga", 0.8334, 0.0003, 0.5533], ["Ga", 0.6655, 0.1665, 0.5533], ["Ga", 0.8323, 0.5, 0.5537], ["Ga", 0.9994, 0.8341, 0.5539], ["Ga", 0.9995, 0.3337, 0.5531], ["N", 0.0, 0.5, 0.5394], ["N", 0.1667, 0.8333, 0.5394], ["N", 0.0, 0.0, 0.5394], ["N", 0.1667, 0.3333, 0.5394], ["N", 0.3333, 0.6667, 0.5394], ["N", 0.3333, 0.1667, 0.5394], ["N", 0.5, 0.5, 0.5394], ["N", 0.6667, 0.8333, 0.5394], ["N", 0.5, 0.0, 0.5394], ["N", 0.6667, 0.3333, 0.5394], ["N", 0.8333, 0.6667, 0.5394], ["N", 0.8333, 0.1667, 0.5394], ["Ga", 0.0, 0.5, 0.4969], ["Ga", 0.1667, 0.8333, 0.4969], ["Ga", 0.0, 0.0, 0.4969], ["Ga", 0.1667, 0.3333, 0.4969], ["Ga", 0.3333, 0.6667, 0.4969], ["Ga", 0.3333, 0.1667, 0.4969], ["Ga", 0.5, 0.5, 0.4969], ["Ga", 0.6667, 0.8333, 0.4969], ["Ga", 0.5, 0.0, 0.4969], ["Ga", 0.6667, 0.3333, 0.4969], ["Ga", 0.8333, 0.6667, 0.4969], ["Ga", 0.8333, 0.1667, 0.4969], ["N", 0.1667, 0.6667, 0.483], ["N", 0.3333, 1.0, 0.483], ["N", 0.1667, 0.1667, 0.483], ["N", 0.3333, 0.5, 0.483], ["N", 0.5, 0.8333, 0.483], ["N", 0.5, 0.3333, 0.483], ["N", 0.6667, 0.6667, 0.483], ["N", 0.8333, 1.0, 0.483], ["N", 0.6667, 0.1667, 0.483], ["N", 0.8333, 0.5, 0.483], ["N", 0.0, 0.8333, 0.483], ["N", 1.0, 0.3333, 0.483], ["Ga", 0.1667, 0.6667, 0.4405], ["Ga", 0.3333, 1.0, 0.4405], ["Ga", 0.1667, 0.1667, 0.4405], ["Ga", 0.3333, 0.5, 0.4405], ["Ga", 0.5, 0.8333, 0.4405], ["Ga", 0.5, 0.3333, 0.4405], ["Ga", 0.6667, 0.6667, 0.4405], ["Ga", 0.8333, 1.0, 0.4405], ["Ga", 0.6667, 0.1667, 0.4405], ["Ga", 0.8333, 0.5, 0.4405], ["Ga", 0.0, 0.8333, 0.4405], ["Ga", 1.0, 0.3333, 0.4405], ["N", 0.0, 0.5, 0.4266], ["N", 0.1667, 0.8333, 0.4266], ["N", 0.0, 0.0, 0.4266], ["N", 0.1667, 0.3333, 0.4266], ["N", 0.3333, 0.6667, 0.4266], ["N", 0.3333, 0.1667, 0.4266], ["N", 0.5, 0.5, 0.4266], ["N", 0.6667, 0.8333, 0.4266], ["N", 0.5, 0.0, 0.4266], ["N", 0.6667, 0.3333, 0.4266], ["N", 0.8333, 0.6667, 0.4266], ["N", 0.8333, 0.1667, 0.4266], ["Ga", 0.0, 0.5, 0.384], ["Ga", 0.1667, 0.8333, 0.384], ["Ga", 0.0, 0.0, 0.384], ["Ga", 0.1667, 0.3333, 0.384], ["Ga", 0.3333, 0.6667, 0.384], ["Ga", 0.3333, 0.1667, 0.384], ["Ga", 0.5, 0.5, 0.384], ["Ga", 0.6667, 0.8333, 0.384], ["Ga", 0.5, 0.0, 0.384], ["Ga", 0.6667, 0.3333, 0.384], ["Ga", 0.8333, 0.6667, 0.384], ["Ga", 0.8333, 0.1667, 0.384], ["N", 0.1667, 0.6667, 0.3701], ["N", 0.3333, 1.0, 0.3701], ["N", 0.1667, 0.1667, 0.3701], ["N", 0.3333, 0.5, 0.3701], ["N", 0.5, 0.8333, 0.3701], ["N", 0.5, 0.3333, 0.3701], ["N", 0.6667, 0.6667, 0.3701], ["N", 0.8333, 1.0, 0.3701], ["N", 0.6667, 0.1667, 0.3701], ["N", 0.8333, 0.5, 0.3701], ["N", 0.0, 0.8333, 0.3701], ["N", 1.0, 0.3333, 0.3701], ["H", 0.3333, 1.0, 0.3479], ["H", 0.1667, 0.1667, 0.3479], ["H", 0.3333, 0.5, 0.3479], ["H", 0.5, 0.8333, 0.3479], ["H", 0.6667, 0.6667, 0.3479], ["H", 0.6667, 0.1667, 0.3479], ["H", 0.8333, 0.5, 0.3479], ["H", 0.0, 0.8333, 0.3479], ["H", 1.0, 0.3333, 0.3479], ["Ga", 0.004, 0.4943, 0.9977], ["Ga", 0.1698, 0.8324, 0.0067], ["Ga", 0.0048, 0.0026, 0.0005], ["Ga", 0.1693, 0.328, 0.999], ["Ga", 0.3434, 0.6704, 0.9974], ["Ga", 0.3385, 0.1669, 0.9989], ["Ga", 0.5071, 0.5004, 0.998], ["Ga", 0.6731, 0.8335, 0.9993], ["Ga", 0.505, 0.9993, 0.0005], ["Ga", 0.6707, 0.3337, 0.0017], ["Ga", 0.8358, 0.6644, 0.0016], ["Ga", 0.8354, 0.1676, 0.9997], ["N", 0.1715, 0.6644, 0.0123], ["N", 0.3371, 0.999, 0.0143], ["N", 0.1729, 0.1637, 0.0144], ["N", 0.3376, 0.5, 0.0114], ["N", 0.5073, 0.8343, 0.0139], ["N", 0.5025, 0.3338, 0.0141], ["N", 0.6695, 0.6664, 0.0144], ["N", 0.8375, 0.0017, 0.0138], ["N", 0.6687, 0.1666, 0.0147], ["N", 0.8408, 0.4996, 0.0139], ["N", 0.0032, 0.8338, 0.0146], ["N", 0.0054, 0.3316, 0.014], ["Ga", 0.1672, 0.6639, 0.0562], ["Ga", 0.3355, 0.0021, 0.057], ["Ga", 0.1677, 0.1666, 0.0563], ["Ga", 0.3341, 0.4998, 0.055], ["Ga", 0.5013, 0.8334, 0.056], ["Ga", 0.5, 0.3339, 0.0561], ["Ga", 0.666, 0.6665, 0.0563], ["Ga", 0.8333, 0.0004, 0.0561], ["Ga", 0.6673, 0.1667, 0.0566], ["Ga", 0.8347, 0.4997, 0.0563], ["Ga", 0.999, 0.8338, 0.0573], ["Ga", 0.0007, 0.3327, 0.0559], ["N", 0.0, 0.5, 0.0704], ["N", 0.1667, 0.8333, 0.0704], ["N", 0.0, 0.0, 0.0704], ["N", 0.1667, 0.3333, 0.0704], ["N", 0.3333, 0.6667, 0.0704], ["N", 0.3333, 0.1667, 0.0704], ["N", 0.5, 0.5, 0.0704], ["N", 0.6667, 0.8333, 0.0704], ["N", 0.5, 0.0, 0.0704], ["N", 0.6667, 0.3333, 0.0704], ["N", 0.8333, 0.6667, 0.0704], ["N", 0.8333, 0.1667, 0.0704], ["Ga", 0.0, 0.5, 0.1129], ["Ga", 0.1667, 0.8333, 0.1129], ["Ga", 0.0, 0.0, 0.1129], ["Ga", 0.1667, 0.3333, 0.1129], ["Ga", 0.3333, 0.6667, 0.1129], ["Ga", 0.3333, 0.1667, 0.1129], ["Ga", 0.5, 0.5, 0.1129], ["Ga", 0.6667, 0.8333, 0.1129], ["Ga", 0.5, 0.0, 0.1129], ["Ga", 0.6667, 0.3333, 0.1129], ["Ga", 0.8333, 0.6667, 0.1129], ["Ga", 0.8333, 0.1667, 0.1129], ["N", 0.1667, 0.6667, 0.1268], ["N", 0.3333, 1.0, 0.1268], ["N", 0.1667, 0.1667, 0.1268], ["N", 0.3333, 0.5, 0.1268], ["N", 0.5, 0.8333, 0.1268], ["N", 0.5, 0.3333, 0.1268], ["N", 0.6667, 0.6667, 0.1268], ["N", 0.8333, 1.0, 0.1268], ["N", 0.6667, 0.1667, 0.1268], ["N", 0.8333, 0.5, 0.1268], ["N", 0.0, 0.8333, 0.1268], ["N", 1.0, 0.3333, 0.1268], ["Ga", 0.1667, 0.6667, 0.1693], ["Ga", 0.3333, 1.0, 0.1693], ["Ga", 0.1667, 0.1667, 0.1693], ["Ga", 0.3333, 0.5, 0.1693], ["Ga", 0.5, 0.8333, 0.1693], ["Ga", 0.5, 0.3333, 0.1693], ["Ga", 0.6667, 0.6667, 0.1693], ["Ga", 0.8333, 1.0, 0.1693], ["Ga", 0.6667, 0.1667, 0.1693], ["Ga", 0.8333, 0.5, 0.1693], ["Ga", 0.0, 0.8333, 0.1693], ["Ga", 1.0, 0.3333, 0.1693], ["N", 0.0, 0.5, 0.1833], ["N", 0.1667, 0.8333, 0.1833], ["N", 0.0, 0.0, 0.1833], ["N", 0.1667, 0.3333, 0.1833], ["N", 0.3333, 0.6667, 0.1833], ["N", 0.3333, 0.1667, 0.1833], ["N", 0.5, 0.5, 0.1833], ["N", 0.6667, 0.8333, 0.1833], ["N", 0.5, 0.0, 0.1833], ["N", 0.6667, 0.3333, 0.1833], ["N", 0.8333, 0.6667, 0.1833], ["N", 0.8333, 0.1667, 0.1833], ["Ga", 0.0, 0.5, 0.2258], ["Ga", 0.1667, 0.8333, 0.2258], ["Ga", 0.0, 0.0, 0.2258], ["Ga", 0.1667, 0.3333, 0.2258], ["Ga", 0.3333, 0.6667, 0.2258], ["Ga", 0.3333, 0.1667, 0.2258], ["Ga", 0.5, 0.5, 0.2258], ["Ga", 0.6667, 0.8333, 0.2258], ["Ga", 0.5, 0.0, 0.2258], ["Ga", 0.6667, 0.3333, 0.2258], ["Ga", 0.8333, 0.6667, 0.2258], ["Ga", 0.8333, 0.1667, 0.2258], ["N", 0.1667, 0.6667, 0.2397], ["N", 0.3333, 1.0, 0.2397], ["N", 0.1667, 0.1667, 0.2397], ["N", 0.3333, 0.5, 0.2397], ["N", 0.5, 0.8333, 0.2397], ["N", 0.5, 0.3333, 0.2397], ["N", 0.6667, 0.6667, 0.2397], ["N", 0.8333, 1.0, 0.2397], ["N", 0.6667, 0.1667, 0.2397], ["N", 0.8333, 0.5, 0.2397], ["N", 0.0, 0.8333, 0.2397], ["N", 1.0, 0.3333, 0.2397], ["H", 0.3333, 1.0, 0.2619], ["H", 0.1667, 0.1667, 0.2619], ["H", 0.3333, 0.5, 0.2619], ["H", 0.5, 0.8333, 0.2619], ["H", 0.6667, 0.6667, 0.2619], ["H", 0.6667, 0.1667, 0.2619], ["H", 0.8333, 0.5, 0.2619], ["H", 0.0, 0.8333, 0.2619], ["H", 1.0, 0.3333, 0.2619], ["O", 0.1314, 0.3445, 0.6494], ["O", 0.1634, 0.3896, 0.7002], ["O", 0.1231, 0.4577, 0.8033], ["Ti", 0.4663, 0.1266, 0.7705], ["O", 0.422, 0.2531, 0.7496], ["Ti", 0.2428, 0.2056, 0.8683], ["O", 0.0136, 0.47, 0.9587], ["O", 0.8928, 0.3553, 0.7606], ["Ti", 0.4535, 0.8569, 0.9339], ["O", 0.1604, 0.7228, 0.76], ["O", 0.5703, 0.2489, 0.8015], ["O", 0.7798, 0.6603, 0.9112], ["Ti", 0.8392, 0.8216, 0.9423], ["O", 0.8358, 0.8768, 0.6946], ["Ti", 0.145, 0.2168, 0.6759], ["O", 0.2937, 0.8188, 0.9147], ["Ti", 0.8101, 0.9426, 0.7671], ["O", 0.9315, 0.9269, 0.9078], ["Ti", 0.2612, 0.4084, 0.7329], ["O", 0.068, 0.7765, 0.8792], ["Ti", 0.4829, 0.3361, 0.6704], ["O", 0.135, 0.0543, 0.7038], ["N", 0.0191, 0.8296, 0.8048], ["O", 0.5326, 0.5008, 0.6501], ["O", 0.8218, 0.6638, 0.6504], ["O", 0.7032, 0.8357, 0.9595], ["O", 0.3922, 0.7895, 0.7076], ["Ti", 0.9809, 0.8735, 0.7146], ["O", 0.3859, 0.9386, 0.8593], ["O", 0.8239, 0.18, 0.9606], ["N", 0.5757, 0.1021, 0.9072], ["O", 0.6993, 0.4571, 0.7598], ["O", 0.517, 0.9881, 0.6518], ["O", 0.5897, 0.8822, 0.8394], ["Ti", 0.1993, 0.8707, 0.7875], ["Ti", 0.5197, 0.1853, 0.9404], ["Ti", 0.6714, 0.4909, 0.9371], ["O", 0.8157, 0.7339, 0.85], ["O", 0.6285, 0.1665, 0.8511], ["O", 0.6219, 0.1588, 0.751], ["Ti", 0.6662, 0.1647, 0.6695], ["O", 0.9957, 0.9832, 0.9603], ["Ti", 0.0711, 0.0196, 0.8129], ["O", 0.3862, 0.7151, 0.9591], ["O", 0.9436, 0.8986, 0.7513], ["O", 0.6135, 0.4789, 0.6986], ["Ti", 0.4983, 0.8175, 0.6718], ["Ti", 0.004, 0.3821, 0.6788], ["O", 0.1625, 0.2746, 0.9613], ["Ti", 0.836, 0.6949, 0.813], ["O", 0.4393, 0.7604, 0.7736], ["Ti", 0.4592, 0.1039, 0.8347], ["O", 0.9651, 0.1746, 0.6925], ["N", 0.4653, 0.5326, 0.7436], ["Ti", 0.5609, 0.7855, 0.8062], ["Ti", 0.662, 0.2691, 0.8885], ["O", 0.3312, 0.3039, 0.7027], ["N", 0.0721, 0.56, 0.6974], ["Ti", 0.92, 0.3188, 0.9352], ["Ti", 0.851, 0.0251, 0.6682], ["O", 0.3705, 0.6962, 0.649], ["Ti", 0.3186, 0.1224, 0.718], ["Ti", 0.2376, 0.7851, 0.8774], ["O", 0.1164, 0.8066, 0.706], ["Ti", 0.7659, 0.1768, 0.7281], ["O", 0.6769, 0.9702, 0.7913], ["Ti", 0.7847, 0.0787, 0.8244], ["N", 0.8079, 0.1702, 0.6491], ["O", 0.5585, 0.7034, 0.6943], ["O", 0.398, 0.2046, 0.8542], ["O", 0.714, 0.7559, 0.7972], ["O", 0.8146, 0.307, 0.6985], ["O", 0.4619, 0.1668, 0.6941], ["O", 0.8312, 0.2501, 0.8093], ["O", 0.2355, 0.3575, 0.854], ["O", 0.5042, 0.008, 0.9606], ["O", 0.114, 0.7811, 0.6494], ["Ti", 0.0856, 0.1512, 0.9325], ["O", 0.3855, 0.6181, 0.8182], ["O", 0.315, 0.2261, 0.6494], ["O", 0.8701, 0.1189, 0.7501], ["O", 0.4016, 0.9895, 0.7997], ["O", 0.6151, 0.2938, 0.6496], ["O", 0.2134, 0.6151, 0.8657], ["O", 0.5488, 0.5063, 0.9589], ["O", 0.7883, 0.0731, 0.8654], ["O", 0.9644, 0.487, 0.6498], ["O", 0.6704, 0.3389, 0.9614], ["O", 0.666, 0.8357, 0.7437], ["Ti", 0.9086, 0.7827, 0.8845], ["O", 0.5589, 0.8498, 0.9033], ["Ti", 0.7597, 0.3713, 0.7868], ["Ti", 0.7133, 0.6721, 0.6809], ["N", 0.9415, 0.0876, 0.8032], ["O", 0.307, 0.9947, 0.7474], ["O", 0.2201, 0.7443, 0.8103], ["O", 0.2326, 0.0721, 0.796], ["O", 0.2223, 0.1768, 0.9066], ["Ti", 0.23, 0.5047, 0.8386], ["Ti", 0.4869, 0.709, 0.7335], ["Ti", 0.9822, 0.2728, 0.7805], ["O", 0.8439, 0.6736, 0.9619], ["O", 0.0056, 0.2369, 0.9149], ["O", 0.1443, 0.3008, 0.7609], ["O", 0.6682, 0.0417, 0.7001], ["N", 0.5683, 0.3389, 0.9121], ["N", 0.0095, 0.0557, 0.6501], ["Ti", 0.5564, 0.4333, 0.7372], ["O", 0.2571, 0.5758, 0.742], ["O", 0.1011, 0.0502, 0.8521], ["Ti", 0.2488, 0.6382, 0.7836], ["O", 0.676, 0.8559, 0.6499], ["Ti", 0.9944, 0.6566, 0.6743], ["Ti", 0.6041, 0.9843, 0.8759], ["Ti", 0.1993, 0.707, 0.7196], ["O", 0.8258, 0.5214, 0.8103], ["O", 0.3664, 0.1559, 0.96], ["O", 0.8319, 0.3644, 0.9063], ["O", 0.8631, 0.676, 0.7027]]}, "definitions": "The barrier for holes is the channel's valence edge less the insulator's, and that for electrons is the insulator's conduction edge less the channel's. By our own rule, the glass's valence edge passes over one filled level for every 20 anions, which in oxides usually puts it 0.2 to 0.7 eV under the highest, and with nitrogen can put it further. Its conduction edge passes over up to as many empty levels that are spread over fewer than ten atoms.", "run_times": ["r²SCAN and HSE06 on the channel's crystal (4 atoms): 11 s on 16 vCPUs (Intel Xeon).", "melt, quench and vibrations of the glass with PET-MAD, 6 runs (105 atoms): 2,280 to 2,873 s each on 4 vCPUs (AMD EPYC).", "r²SCAN relaxation of the glass in the DFT code, 6 runs (105 atoms): 161 to 489 s each on 16 vCPUs (AMD EPYC).", "levels of the glass in the DFT code, once with HSE06 and twice with dielectric-dependent PBE0, 6 runs (105 atoms): 326 to 529 s each on 16 vCPUs (AMD EPYC, Intel Xeon).", "melt and quench of the insulator on the channel with PET-MAD, 10 runs (287 atoms): 618 to 3,534 s each on 16 vCPUs (AMD EPYC, Intel Xeon).", "r²SCAN relaxation of the stack in the DFT code, 10 runs (377 atoms): 411 to 953 s each on 16 vCPUs (AMD EPYC, Intel Xeon)."]}